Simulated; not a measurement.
{"formula": "BaNi5P3", "space_group": "Cmcm", "property": "plasma frequency and Fermi velocity", "method": {"name": "r²SCAN", "program": "The DFT code and BoltzTraP2 26.3.1", "known_error": "In our tests on 28 metals, its plasma frequencies missed the measured ones by 13% in the median and were mostly too high, most of all in the magnets Fe and FeSn, at 1.7 and 2.6 times the measured."}, "notes": ["BoltzTraP2 interpolated the bands from 2574 irreducible k-points. The sums over the Fermi surface are at 300 K, without spin–orbit coupling. The plasma frequency is Drude's, unscreened. All electrons are taken to have one mean free path λ, which isn't calculated. Correlations that make electrons heavier are left out."], "structure": {"cell": {"a": 3.618, "b": 11.86, "c": 11.726}, "sites": [["Ba", "4c", 0, 0.1645, 0.25], ["Ni", "4a", 0, 0, 0], ["Ni", "8f", 0, 0.1962, 0.5631], ["Ni", "8f", 0, 0.4489, 0.145], ["P", "4c", 0, 0.8884, 0.25], ["P", "8f", 0, 0.3808, 0.5317]], "relaxed_in": "r²SCAN", "starting_structure": "a calculated one from the Alexandria database"}, "values": {"plasma_frequency_eV": 2.59, "rms_fermi_velocity_1e5_m_per_s": 2.56, "resistivity_times_mean_free_path_1e-16_ohm_m2": 20.7, "lowest_plasma_frequency_eV": 2.02, "highest_plasma_frequency_eV": 3.19, "resistivity_times_mean_free_path_along_best_axis_1e-16_ohm_m2": 14.5, "resistivity_times_mean_free_path_along_worst_axis_1e-16_ohm_m2": 31.2}, "ground_state": {"method": "r²SCAN", "program": "dft", "energy_above_hull_meV_per_atom": 43, "magnetic_order": "none"}, "notes_on_the_results": {"notes": ["The plasma frequency is 3.19 eV along a, 2.43 along c and 2.02 along b, with a root mean square of 2.59. On their own k-mesh, these sums have 0.55 states per eV and atom at the Fermi level.", "The resistivity times λ is 14.5 × 10⁻¹⁶ Ω m² along a, 23.0 along c and 31.2 along b, with a harmonic mean of 20.7."]}, "run_times": {"this_property": ["r²SCAN single point with band energies, 13 runs (18 atoms, 192 k-points): from 23 s (bands at 68 k-points) to 95 s (bands at 523 k-points) on 16 vCPUs, summing to 12 min.", "BoltzTraP2, band interpolation and Boltzmann transport, 5 runs (18 atoms, 10 bands): from 4 s (68 irreducible k-points) to 46 s (2,574 irreducible k-points) on 4 vCPUs (AMD EPYC), summing to 66 s.", "Together these used 3.3 vCPU-hours."]}}